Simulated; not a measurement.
{"defect": "Si in place of Hf", "place": "0.2 Å into the amorphous In₃GaZn₂O₈ from interface 1, amorphous In₃GaZn₂O₈ under amorphous HfO₂", "stack": "amorphous HfO₂ on amorphous In₃GaZn₂O₈", "series": ["Si on the Hf site of amorphous HfO₂ in a stack of amorphous HfO₂ on amorphous In₃GaZn₂O₈, by its depth at interface 1, amorphous In₃GaZn₂O₈ under amorphous HfO₂"], "model": "The clean cell has 260 atoms and is 11.0 × 11.0 Å in the plane. It repeats 14 Å of amorphous In₃GaZn₂O₈ and 12 Å of amorphous HfO₂, with no vacuum. The periodic stack has 14 Å of amorphous In₃GaZn₂O₈ and 12 Å of amorphous HfO₂, with two abrupt interfaces and no hydrogen. Both glasses were melted and quenched together, with walls to keep their cations from mixing, on the learned potential NEP89, and then annealed on the learned potential PET-MAD, while a restraint kept the layers from polarising along the normal. This one was chosen from 8 that r²SCAN relaxed, by their energies, gaps, built-in fields and odd coordinations. It was quenched as InGaZnO₄, and In then replaced half of the Ga, evenly in depth and on the sites with more neighbours. r²SCAN aged it by keeping whichever of 812 local disturbances lowered it, and relaxed its atoms and its period at a fixed area. The glass rearranged on that replacement, with atoms moving by up to 2.3 Å, so a site may have other neighbours than in the InGaZnO₄ stack. The disorder of so small a cell leaves a built-in field of about 0.4 V/nm in the amorphous In₃GaZn₂O₈, in r²SCAN. It is one model of many possible local structures.", "method": "Plane-wave PAW DFT in our DFT code, with waves that fade out about a cutoff of 510 eV and end at 561, the one k-point (¼, ¼, ¼) and 0.01 eV of Gaussian smearing. The meta-GGA r²SCAN and the screened hybrid HSE06 each relaxed all the atoms, at a fixed lattice. The learned potential PET-MAD, which knows no charge, relaxed 90 starts near this site and proposed 34 forms. Rough neutral single points, and then the relaxed states' orbitals, suggested which charges could be stable with the Fermi level between about -0.4 and 3.9 eV on HSE06's scale below. No charge past ±4 was tried, nor past ±2 in a cell that differs from the clean one only by an O atom or an added H. r²SCAN relaxed the likeliest forms, and some that were built by rule, with the charge +2, +1, 0 or −1. In each charge that it held, it also relaxed any new form among the lowest two that another learned potential found from those forms and 32 or more distortions. That search had two rounds, whose starts and forms are counted together, repeats included. The second had more and other distortions, and handed up to twice as many forms to r²SCAN. HSE06 relaxed the lowest of them and further starts, with the charge +2, +1, 0 or −1. Each charge's lowest state was then solved again, in every functional, with a free spin and a search for lower electronic states. A charge counts only if it stays at the defect. Its periodic images are removed by this study's own solution of Komsa and Pasquarello's model, with a Gaussian charge and a fitted dipole between layers of calculated permittivity, lined up at the far atoms. As a check, HSE06 relaxed each state again in a cell of twice the area, without that search. A layer's band edges are calculated apart, in the same functional on a k-mesh, and lined up by the potential at its inner atoms. They are the bulk material's, and lack a thin layer's confinement, though a monolayer's are those of the lone sheet. A crystal's have r²SCAN's shift from spin–orbit coupling, which nothing else has, and a glass's lie in the tails of its bands. No energy has vibrations or temperature.", "known_errors": "Against 10 measured levels of dangling bonds at Si and SiC under SiO₂, HSE06 was 0.58 eV off on average (28% of the gap). That failed our check, as it did no better between like cases than predicting no change. On Si its +1/0 levels were on average 0.31 eV too low (28%), and its 0/−1 levels 0.13 eV too high (12%). On SiC those of a C adatom over a second-layer C, which may not be the measured centre, were 2.01 eV too high (62%). Against 46 measured levels of main-group defects in bulk crystals, placed in the middle of such stacks' channels, HSE06 gave a value for 43, and was 0.13 eV off on average (7% of the gap). That missed our marks, but beat predicting no change between like cases. Against 24 measured levels of transition metals placed likewise, HSE06 was 0.18 eV off on average (13% of the gap). That passed our check. Against 9 measured levels in insulators, which are less surely assigned, HSE06 gave a value for 7, and was 0.54 eV off on average (8% of the insulator's calculated gap), mostly too low. That missed our marks, but beat predicting no change between like cases. Against 36 measured valence offsets at insulators, HSE06 was 0.73 eV off on average (36% of their size), mostly too low. That missed our marks, but beat predicting no change between like cases. HSE06's isotropic hyperfine couplings were a median of 22% from 9 measured ones. That missed our marks, but beat predicting no change between like cases. A 4×4 k-mesh moved r²SCAN's formation energies of seven defects by up to 0.03 eV (about 1%) in a stack on Si that is 12 Å wide, and a Si vacancy's by 0.18 eV (about 5%) in one of 11 Å. The search for forms had one round unless the method says two, and it can miss a lower one, above all in a glass. After one round, a harder search put some charge over 0.1 eV lower in r²SCAN in 18 of 70 random defects, by 0.55 eV on average (19% of those formation energies) and up to 1.3. After two, a third round did so in 8 of 50 others, by 0.47 eV on average (23% of those formation energies) and up to 1.0. A state with fewer than two unpaired electrons had our DFT code's light search for lower electronic states, and its standard one lowered none of 180 such states. In 139 defects, VASP's r²SCAN levels on the same structures differed by 0.02 eV on average (0.8% of the first layer's HSE06 gap).", "notes": ["In HSE06 these atoms have left their sites in the clean stack, by up to 1.5 Å: in charge 0, O91. The energies and levels of such a charge include that rearrangement.", "In charge +2 the atoms ended in different forms in HSE06 and r²SCAN, so part of their difference is one of structure.", "In HSE06's charge 0 the stack has rebonded well beyond the defect, and an atom over 5 Å away has moved by over 1 Å. Its energy and levels include that rearrangement.", "In HSE06's charge +2 the stack's own anions have bonded to each other (O88–O193), which takes two holes. A level that makes such a bond may be the stack's own, and the search reaches it beside only some defects.", "A cell of twice the area moves HSE06's energy of charge +2 by +0.23 eV, so the values aren't converged to better than that.", "A level within about 1 eV of an edge of amorphous In₃GaZn₂O₈ may be that of a carrier which the glass traps by itself, beside the defect."], "conventions": "Edges, levels and orbitals count from each functional's own valence edge of amorphous In₃GaZn₂O₈, where that layer comes nearest to the defect. A formation energy has the Fermi level there, and exchanges atoms with Si and hcp Hf. A solid element has its r²SCAN structure, a dense k-mesh, and no spin unless it's Cr, Mn, Fe, Co or Ni. A hybrid's energy for a metal is a doubtful zero, as the program often warned there of an unstable state, and its search lowered Co and Ni by 0.1 to 0.3 eV an atom. Atoms keep their numbers in the clean stack. The near atoms' places count from the defect's centre, with z across the layers. Each is at its periodic image nearest that, so a bond may cross the cell's edge. An IAO charge is an atom's charge in our DFT code's intrinsic atomic orbitals. A distortion includes any shift of whole layers against each other, which so small a cell can exaggerate.", "the_site_in_the_clean_stack_in_HSE06": {"atoms": [{"atom": "Hf144", "bonds_angstrom": ["O 1.996", "O 2.029", "O 2.116", "O 2.122", "O 2.146", "O 2.235"], "iao_charge": 1.52}]}, "band_edges_eV": {"HSE06": {"amorphous In₃GaZn₂O₈": {"valence": 0.0, "conduction": 2.26}, "amorphous HfO₂": {"valence": -0.41, "conduction": 5.15}}, "HISS": {"amorphous In₃GaZn₂O₈": {"valence": 0.0, "conduction": 3.19}, "amorphous HfO₂": {"valence": -0.46, "conduction": 5.9}}, "TASK": {"amorphous In₃GaZn₂O₈": {"valence": 0.0, "conduction": 2.07}, "amorphous HfO₂": {"valence": -0.58, "conduction": 4.74}}, "r²SCAN": {"amorphous In₃GaZn₂O₈": {"valence": 0.0, "conduction": 1.18}, "amorphous HfO₂": {"valence": -0.5, "conduction": 3.94}}}, "lowest held charges as the Fermi level rises through the gap of amorphous In₃GaZn₂O₈": {"HSE06": ["+2", "0"], "HISS": ["+2", "0"], "TASK": ["+2", "0"], "r²SCAN": ["+2", "0"]}, "charge_transition_levels": [{"charges": "+2/+1", "eV": {"HSE06": 1.54, "HISS": 1.98, "TASK": 0.44, "r²SCAN": 0.46}, "against amorphous In₃GaZn₂O₈": {"in the gap": ["HSE06", "HISS", "TASK", "r²SCAN"]}, "in_HSE06": {"both_charges_can_be_the_lowest": false, "mass_weighted_distortion_angstrom_root_u": 10.7, "note": "The two charges differ in their bonds, so the distortion and any relaxation energy include that rebonding, which may have a barrier.", "from the edges of amorphous In₃GaZn₂O₈, eV": {"over_valence": 1.54, "under_conduction": 0.73}, "from the edges of amorphous HfO₂, eV": {"over_valence": 1.95, "under_conduction": 3.61}, "eV in a cell of twice the area": 1.41}}, {"charges": "+2/0", "eV": {"HSE06": 0.97, "HISS": 1.47, "TASK": 0.01, "r²SCAN": 0.03}, "against amorphous In₃GaZn₂O₈": {"in the gap": ["HSE06", "HISS", "TASK", "r²SCAN"]}, "in_HSE06": {"both_charges_can_be_the_lowest": true, "mass_weighted_distortion_angstrom_root_u": 21.3, "note": "The two charges differ in their bonds, so the distortion and any relaxation energy include that rebonding, which may have a barrier.", "from the edges of amorphous In₃GaZn₂O₈, eV": {"over_valence": 0.97, "under_conduction": 1.29}, "from the edges of amorphous HfO₂, eV": {"over_valence": 1.38, "under_conduction": 4.17}, "eV in a cell of twice the area": 0.91}}, {"charges": "+1/0", "eV": {"HSE06": 0.41, "HISS": 0.95, "TASK": -0.42, "r²SCAN": -0.4}, "against amorphous In₃GaZn₂O₈": {"in the gap": ["HSE06", "HISS"], "under the valence edge": ["TASK", "r²SCAN"]}, "in_HSE06": {"both_charges_can_be_the_lowest": false, "mass_weighted_distortion_angstrom_root_u": 22.8, "note": "The two charges differ in their bonds, so the distortion and any relaxation energy include that rebonding, which may have a barrier.", "from the edges of amorphous In₃GaZn₂O₈, eV": {"over_valence": 0.41, "under_conduction": 1.85}, "from the edges of amorphous HfO₂, eV": {"over_valence": 0.82, "under_conduction": 4.74}, "eV in a cell of twice the area": 0.41}}], "U = E(q+1) + E(q−1) − 2E(q), in eV, by q": {"+1": {"HSE06": -1.13, "HISS": -1.03, "TASK": -0.86, "r²SCAN": -0.86}}, "charge_states": [{"charge": "+2", "formation_energy_eV": {"HSE06": 0.68, "HISS": -0.05, "r²SCAN": 2.81}, "in_HSE06": {"net_spin_moment_mu_B": 0, "atoms": [{"atom": "Si261", "bonds_angstrom": {"O237": 1.604, "O91": 1.607, "O113": 1.647, "O212": 1.679}, "bond_angles_degrees": [97.4, 108.0, 108.9, 109.0, 111.5, 120.9], "iao_charge": 1.66}, {"atom": "In9", "bonds_angstrom": {"O132": 2.088, "O260": 2.12, "O250": 2.19, "O83": 2.206, "O65": 2.212, "O218": 2.424}, "iao_charge": 1.19, "iao_charge_in_the_clean_stack": 1.18}, {"atom": "O121", "bonds_angstrom": {"Ga19": 1.94, "Zn59": 1.969, "In29": 2.075}, "bond_angles_degrees": [103.9, 105.0, 105.9], "iao_charge": -0.94, "iao_charge_in_the_clean_stack": -0.94}, {"atom": "In21", "bonds_angstrom": {"O85": 2.004, "O227": 2.081, "O213": 2.13, "O82": 2.142, "O251": 2.274}, "iao_charge": 1.21, "iao_charge_in_the_clean_stack": 1.2}, {"atom": "O237", "bonds_angstrom": {"Si261": 1.604, "In15": 2.087}, "bond_angles_degrees": [118.5], "iao_charge": -0.93, "iao_charge_in_the_clean_stack": -0.81}, {"atom": "Zn48", "bonds_angstrom": {"O66": 1.935, "O80": 1.955, "O132": 2.014, "O65": 2.113}, "bond_angles_degrees": [85.3, 86.2, 88.5, 102.2, 129.3, 142.1], "iao_charge": 1.53, "iao_charge_in_the_clean_stack": 1.53}, {"atom": "O90", "bonds_angstrom": {"In23": 2.025, "In2": 2.044, "In28": 2.175}, "bond_angles_degrees": [100.7, 101.5, 141.3], "iao_charge": -0.89, "iao_charge_in_the_clean_stack": -0.95}, {"atom": "O91", "bonds_angstrom": {"Si261": 1.607, "In2": 2.12}, "bond_angles_degrees": [99.4], "iao_charge": -0.92, "iao_charge_in_the_clean_stack": -0.8}], "new_bonds_angstrom": {"In21–O251": 2.27, "Zn60–O213": 2.19, "O88–O193": 1.46, "O91–Si261": 1.61, "O113–Si261": 1.65, "O128–Hf172": 2.37, "O136–Hf147": 2.36, "O212–Si261": 1.68, "O237–Si261": 1.6}, "broken_bonds_angstrom": {"In9–O121": 2.89, "In21–O237": 3.29, "Zn48–O90": 2.54, "O91–Hf147": 3.14, "O117–Hf178": 3.38, "Hf170–O229": 3.13}, "largest_move_of_a_host_atom_angstrom": {"within 5 Å": 0.88, "beyond": 0.53}, "included_correction_for_periodic_images_eV": 0.1, "near_atoms_angstrom": {"Si261": [0.15, -0.41, -0.3], "O237": [0.2, 1.15, 0.04], "O113": [-1.23, -1.06, 0.32], "O91": [1.42, -1.36, -0.02], "O212": [0.13, -0.58, -1.97], "In15": [1.43, 2.39, -1.11], "O193": [-1.04, 0.2, 2.81], "Zn57": [-2.37, 1.07, 1.52], "Zn51": [-2.51, -1.53, -1.23], "Hf178": [-1.1, -1.99, 2.25], "In2": [2.53, -0.98, -1.79], "O195": [3.08, 0.91, -0.94], "O85": [-2.88, 2.04, 0.01], "Ga12": [-0.85, 0.09, -3.43], "O227": [-1.41, 1.82, -2.8], "In23": [0.1, -2.81, -2.55], "Hf143": [3.48, 1.1, 1.25], "In21": [-1.96, 3.2, -1.34], "Hf179": [1.19, 0.8, 3.78], "O82": [0.02, 3.84, -1.82], "O218": [1.65, 2.33, -3.21], "O90": [2.12, -2.77, -2.71], "O251": [-3.75, 3.28, -2.74], "O213": [-2.55, 5.22, -1.0], "In28": [3.89, -3.93, -2.21], "O250": [4.08, 3.41, -2.76], "O83": [0.8, 3.94, -5.22], "In9": [2.9, 3.93, -4.53], "Zn48": [2.62, -3.98, -4.88], "O132": [2.61, -5.34, -3.4], "O80": [4.35, -3.35, -4.23], "O260": [3.1, 2.3, -5.87], "In29": [-3.47, 3.86, -5.08], "O66": [1.27, -3.61, -6.21], "Ga19": [-5.33, 4.34, -2.57], "Zn59": [-5.14, -4.41, -4.69], "O121": [-5.29, 4.64, -4.48], "O65": [3.18, 5.42, -6.15]}}, "change of HSE06's formation energy in a cell of twice the area, eV": 0.23, "higher_forms_without_the_electronic_search": {"HSE06": [{"eV_higher": 0.08, "net_spin_moment_mu_B": 0, "new_bonds_angstrom": {"Zn60–O213": 2.18, "O88–O193": 1.45, "O91–Hf143": 2.55, "O91–Si261": 1.6, "O113–Si261": 1.64, "O128–Hf172": 2.24, "O136–Hf147": 2.31, "O212–Si261": 1.67, "O237–Si261": 1.62}, "broken_bonds_angstrom": {"Zn48–O90": 3.14, "O91–Hf147": 4.06, "O117–Hf178": 3.43, "Hf170–O229": 3.18}}], "r²SCAN": [{"eV_higher": 0.04, "net_spin_moment_mu_B": 0, "new_bonds_angstrom": {"In21–O251": 2.32, "Zn60–O213": 2.16, "O88–O193": 1.49, "O91–Si261": 1.61, "O113–Si261": 1.65, "O128–Hf172": 2.37, "O136–Hf147": 2.36, "O212–Si261": 1.68, "O237–Si261": 1.61}, "broken_bonds_angstrom": {"In9–O121": 2.75, "In21–O237": 3.22, "Zn48–O90": 2.57, "O91–Hf147": 3.15, "O117–Hf178": 3.38, "Hf170–O229": 3.13}}, {"eV_higher": 0.33, "net_spin_moment_mu_B": 0, "new_bonds_angstrom": {"In15–O227": 2.24, "In21–O197": 2.39, "In21–O251": 2.27, "Zn57–O113": 2.19, "Zn58–O218": 1.94, "Zn60–O82": 1.91, "O88–O193": 1.49, "O91–Si261": 1.77, "O113–Si261": 1.81, "O128–Hf172": 2.18, "Hf143–O237": 2.5, "O212–Si261": 1.76, "O237–Si261": 1.66, "O242–Si261": 1.77}, "broken_bonds_angstrom": {"Ga20–O82": 3.73, "In21–O237": 4.53, "In26–O227": 3.4, "In30–O197": 3.35, "Zn42–O218": 3.82, "Zn58–O82": 3.4, "Zn60–O242": 3.35}}, {"eV_higher": 0.9, "net_spin_moment_mu_B": 0, "new_bonds_angstrom": {"In3–O78": 2.26, "In21–O197": 2.32, "In21–O251": 2.27, "In28–O91": 2.31, "Zn58–O63": 2.15, "O88–O193": 1.49, "O113–Si261": 1.63, "O128–Hf172": 2.38, "O212–Si261": 1.69, "O227–Si261": 1.68, "O237–Si261": 1.58}, "broken_bonds_angstrom": {"Ga20–O227": 3.04, "In21–O237": 3.63, "In26–O227": 3.02, "In30–O197": 3.38, "O117–Hf178": 3.32}}]}}, {"charge": "+1", "formation_energy_eV": {"HSE06": 2.21, "HISS": 1.93, "r²SCAN": 3.27}, "in_HSE06": {"net_spin_moment_mu_B": 1, "atoms": [{"atom": "Si261", "bonds_angstrom": {"O237": 1.597, "O113": 1.631, "O91": 1.646, "O212": 1.687}, "bond_angles_degrees": [95.6, 104.7, 109.0, 111.5, 111.7, 122.1], "iao_charge": 1.68}, {"atom": "O88", "bonds_angstrom": {"Hf178": 2.099, "Hf164": 2.215, "Hf163": 2.259}, "bond_angles_degrees": [93.3, 126.3, 140.2], "iao_charge": -0.53, "iao_charge_in_the_clean_stack": -0.76}, {"atom": "O193", "bonds_angstrom": {"Zn57": 1.943, "Hf178": 2.15, "Hf179": 2.183}, "bond_angles_degrees": [103.8, 115.3, 140.8], "iao_charge": -0.82, "iao_charge_in_the_clean_stack": -0.89}, {"atom": "In9", "bonds_angstrom": {"O132": 2.086, "O260": 2.12, "O250": 2.2, "O65": 2.215, "O83": 2.217, "O218": 2.429}, "iao_charge": 1.18, "iao_charge_in_the_clean_stack": 1.18}, {"atom": "O121", "bonds_angstrom": {"Ga19": 1.958, "Zn59": 1.968, "In29": 2.078}, "bond_angles_degrees": [103.7, 104.5, 104.7], "iao_charge": -0.94, "iao_charge_in_the_clean_stack": -0.94}, {"atom": "In21", "bonds_angstrom": {"O85": 2.005, "O227": 2.083, "O213": 2.102, "O82": 2.15, "O251": 2.28}, "iao_charge": 1.2, "iao_charge_in_the_clean_stack": 1.2}, {"atom": "O237", "bonds_angstrom": {"Si261": 1.597, "In15": 2.078}, "bond_angles_degrees": [124.5], "iao_charge": -0.92, "iao_charge_in_the_clean_stack": -0.81}], "new_bonds_angstrom": {"In21–O251": 2.28, "O91–Si261": 1.65, "O113–Si261": 1.63, "O128–Hf172": 2.47, "O212–Si261": 1.69, "O237–Si261": 1.6}, "broken_bonds_angstrom": {"In9–O121": 2.84, "In21–O237": 3.51}, "largest_move_of_a_host_atom_angstrom": {"within 5 Å": 0.87, "beyond": 0.31}, "hirshfeld_spins": {"O88": 0.6, "O193": 0.31}, "hyperfine_couplings_MHz": [{"atom": "O88", "isotope": "O-17", "isotropic": -57.1, "principal_values": [-266.8, 47.4, 48.0]}, {"atom": "O193", "isotope": "O-17", "isotropic": -57.6, "principal_values": [-168.4, -2.4, -1.9]}, {"atom": "O202", "isotope": "O-17", "isotropic": -5.4, "principal_values": [-12.1, -2.1, -1.9]}, {"atom": "O221", "isotope": "O-17", "isotropic": -2.8, "principal_values": [-10.4, 1.1, 1.1]}], "included_correction_for_periodic_images_eV": 0.01, "near_atoms_angstrom": {"Si261": [0.17, -0.55, -0.32], "O237": [0.36, 1.0, 0.02], "O113": [-1.26, -1.11, 0.23], "O212": [0.18, -0.63, -2.0], "O91": [1.38, -1.65, -0.1], "O193": [-0.78, 0.26, 2.5], "Zn57": [-2.21, 1.13, 1.51], "In15": [1.44, 2.33, -1.14], "Hf178": [-1.23, -1.84, 2.3], "Zn51": [-2.56, -1.57, -1.25], "In2": [2.5, -1.0, -1.88], "O195": [3.08, 0.84, -0.97], "Ga12": [-0.84, 0.1, -3.43], "O85": [-2.86, 2.09, 0.04], "O227": [-1.39, 1.81, -2.77], "Hf179": [1.04, 0.72, 3.61], "Hf143": [3.46, 1.15, 1.3], "In23": [0.07, -2.81, -2.66], "In21": [-1.97, 3.23, -1.36], "O82": [0.04, 3.83, -1.8], "O218": [1.65, 2.31, -3.25], "O88": [-1.91, -0.9, 4.05], "Hf164": [-3.62, 0.5, 4.21], "O251": [-3.78, 3.26, -2.74], "Hf163": [-0.42, -1.98, 5.37], "O213": [-2.6, 5.21, -1.07], "O250": [4.06, 3.4, -2.74], "O83": [0.81, 3.94, -5.23], "In9": [2.91, 3.94, -4.53], "O132": [2.62, -5.35, -3.37], "O260": [3.12, 2.32, -5.87], "In29": [-3.49, 3.86, -5.07], "Ga19": [-5.35, 4.33, -2.54], "Zn59": [-5.16, -4.43, -4.69], "O121": [-5.33, 4.62, -4.48], "O65": [3.16, 5.44, -6.14]}}, "change of HSE06's formation energy in a cell of twice the area, eV": 0.1, "higher_forms_without_the_electronic_search": {"r²SCAN": [{"eV_higher": 0.59, "net_spin_moment_mu_B": 1, "new_bonds_angstrom": {"In21–O251": 2.4, "O90–Hf147": 2.28, "O91–Si261": 1.69, "O113–Si261": 1.83, "O128–Si261": 1.84, "O193–Si261": 1.75, "O237–Si261": 1.62}, "broken_bonds_angstrom": {"In9–O121": 2.76, "In21–O237": 3.13, "Zn42–O218": 2.48, "Zn48–O90": 3.47}}]}}, {"charge": "0", "formation_energy_eV": {"HSE06": 2.62, "HISS": 2.88, "r²SCAN": 2.87}, "in_HSE06": {"net_spin_moment_mu_B": 0, "atoms": [{"atom": "Si261", "bonds_angstrom": {"O91": 1.635, "O237": 1.648, "O113": 1.682, "O193": 1.868, "O212": 1.903}, "iao_charge": 1.63}, {"atom": "Zn48", "bonds_angstrom": {"O66": 1.929, "O80": 1.93, "O132": 1.988, "O65": 2.054}, "bond_angles_degrees": [86.3, 86.7, 89.5, 108.0, 128.9, 142.7], "iao_charge": 1.52, "iao_charge_in_the_clean_stack": 1.53}, {"atom": "O90", "bonds_angstrom": {"In2": 2.009, "In23": 2.035, "In28": 2.133}, "bond_angles_degrees": [103.2, 110.3, 146.5], "iao_charge": -0.86, "iao_charge_in_the_clean_stack": -0.95}, {"atom": "O91", "bonds_angstrom": {"Si261": 1.635, "In2": 2.275, "Hf143": 2.308}, "bond_angles_degrees": [102.0, 104.2, 132.4], "iao_charge": -0.91, "iao_charge_in_the_clean_stack": -0.8}, {"atom": "Hf147", "bonds_angstrom": {"O89": 2.02, "O109": 2.04, "O63": 2.066, "O242": 2.109, "O259": 2.112, "O136": 2.314}, "iao_charge": 1.5, "iao_charge_in_the_clean_stack": 1.52}, {"atom": "O129", "bonds_angstrom": {"Hf171": 2.015, "Hf179": 2.11, "Hf143": 2.159}, "bond_angles_degrees": [101.2, 108.9, 125.1], "iao_charge": -0.76, "iao_charge_in_the_clean_stack": -0.86}, {"atom": "Hf159", "bonds_angstrom": {"O131": 2.032, "O198": 2.06, "O199": 2.076, "O64": 2.101, "O140": 2.122, "O217": 2.269}, "iao_charge": 1.54, "iao_charge_in_the_clean_stack": 1.59}, {"atom": "O140", "bonds_angstrom": {"Hf159": 2.122, "Hf165": 2.16, "Hf154": 2.193}, "bond_angles_degrees": [106.5, 109.4, 110.9], "iao_charge": -0.83, "iao_charge_in_the_clean_stack": -0.8}], "new_bonds_angstrom": {"Zn60–O213": 2.22, "O91–Hf143": 2.31, "O91–Si261": 1.63, "O92–Hf180": 2.31, "O94–Hf176": 2.78, "O113–Si261": 1.68, "O128–Hf172": 2.08, "O136–Hf147": 2.31, "Hf166–O254": 2.43, "Hf167–O187": 2.61, "O193–Si261": 1.87, "O212–Si261": 1.9, "O237–Si261": 1.65}, "broken_bonds_angstrom": {"Zn48–O90": 3.12, "O91–Hf147": 4.22, "O129–Hf159": 3.39, "O140–Hf179": 3.0, "Hf166–O184": 3.14, "Hf170–O229": 3.23, "Hf179–O187": 3.63}, "largest_move_of_a_host_atom_angstrom": {"within 5 Å": 1.53, "beyond": 1.26}, "included_correction_for_periodic_images_eV": -0.01, "near_atoms_angstrom": {"Si261": [0.0, 0.0, 0.0], "O91": [1.58, -0.32, 0.28], "O237": [-0.18, 1.6, -0.36], "O113": [-1.21, -1.16, 0.13], "O193": [-0.46, 0.26, 1.79], "O212": [0.21, -0.48, -1.83], "Zn57": [-2.32, 1.11, 1.55], "In2": [2.43, -0.8, -1.77], "Hf178": [-1.17, -1.9, 2.2], "In15": [1.55, 2.46, -1.29], "Zn51": [-2.56, -1.52, -1.25], "Ga12": [-0.8, 0.13, -3.32], "Hf179": [0.81, 0.62, 3.4], "O195": [3.24, 1.01, -1.1], "Hf143": [3.27, 0.93, 1.23], "In21": [-1.68, 3.07, -1.08], "In23": [0.02, -2.76, -2.41], "O242": [-0.13, -3.46, 1.56], "O90": [2.04, -2.73, -2.16], "O129": [2.3, 2.0, 2.83], "O259": [0.24, -4.33, -0.83], "O89": [2.81, -3.35, 1.89], "Hf147": [1.55, -4.51, 0.82], "Hf171": [1.47, 3.83, 2.66], "O109": [0.43, 4.85, 1.27], "In28": [3.85, -3.87, -2.13], "O63": [2.92, -5.08, -0.61], "O136": [2.98, 5.12, 2.01], "O140": [2.2, 1.94, 5.72], "O132": [2.61, -5.25, -3.42], "O80": [4.3, -3.31, -4.19], "Hf165": [2.15, -0.07, 6.51], "Zn48": [2.66, -3.98, -4.96], "O198": [-5.31, 1.64, 4.38], "O66": [1.27, -3.55, -6.22], "Hf159": [4.24, 2.49, 5.57], "O64": [4.78, 4.12, 4.37], "Hf154": [1.17, 3.34, 7.06], "O131": [4.28, 0.79, 6.69], "O217": [3.13, 4.1, 6.71], "O65": [3.14, 5.46, -6.2], "O199": [-5.48, 3.47, 6.87]}}, "change of HSE06's formation energy in a cell of twice the area, eV": 0.1, "higher_forms_without_the_electronic_search": {"HSE06": [{"eV_higher": 0.14, "net_spin_moment_mu_B": 0, "new_bonds_angstrom": {"Zn60–O213": 2.27, "O91–Hf143": 2.35, "O91–Si261": 1.61, "O113–Si261": 1.67, "O128–Hf172": 2.16, "O136–Hf147": 2.36, "O193–Si261": 1.7, "O237–Si261": 1.63}, "broken_bonds_angstrom": {"Zn48–O90": 3.3, "O91–Hf147": 4.25, "Hf170–O229": 3.14}}], "r²SCAN": [{"eV_higher": 0.13, "net_spin_moment_mu_B": 0, "new_bonds_angstrom": {"Zn60–O213": 2.25, "O91–Hf143": 2.34, "O91–Si261": 1.61, "O113–Si261": 1.68, "O128–Hf172": 2.16, "O136–Hf147": 2.37, "O193–Si261": 1.7, "O237–Si261": 1.63}, "broken_bonds_angstrom": {"Zn48–O90": 3.43, "O91–Hf147": 4.24, "Hf170–O229": 3.15}}, {"eV_higher": 0.42, "net_spin_moment_mu_B": 0, "new_bonds_angstrom": {"In21–O251": 2.37, "O91–Si261": 1.66, "O113–Si261": 1.63, "O128–Hf172": 2.59, "O212–Si261": 1.7, "O237–Si261": 1.6}, "broken_bonds_angstrom": {"In21–O237": 3.34}}, {"eV_higher": 0.56, "net_spin_moment_mu_B": 0, "new_bonds_angstrom": {"In23–O91": 2.41, "Zn57–O88": 1.97, "Zn60–O213": 2.26, "O88–Hf179": 2.09, "O92–Hf180": 2.45, "O113–Si261": 1.64, "O128–Hf172": 2.01, "Hf143–O193": 2.33, "O193–Si261": 1.63, "O212–Si261": 1.7, "O237–Si261": 1.63}, "broken_bonds_angstrom": {"In23–O212": 2.6, "Zn57–O193": 3.67, "O88–Hf163": 3.54, "O88–Hf164": 3.05, "O117–Hf178": 3.31, "O129–Hf159": 3.31, "O140–Hf179": 3.23, "Hf170–O229": 2.94, "Hf178–O193": 3.36, "Hf179–O187": 3.6}}, {"eV_higher": 0.68, "net_spin_moment_mu_B": 0, "new_bonds_angstrom": {"O90–Hf147": 2.27, "O91–Si261": 1.7, "O113–Si261": 1.84, "O128–Si261": 1.83, "O193–Si261": 1.73, "O237–Si261": 1.65}, "broken_bonds_angstrom": {"Zn48–O90": 3.39, "O109–Hf147": 3.41}}, {"eV_higher": 0.91, "net_spin_moment_mu_B": 0, "new_bonds_angstrom": {"In21–O251": 2.42, "Zn60–O82": 2.2, "O91–Si261": 1.72, "O113–Si261": 1.81, "O128–Si261": 1.86, "O193–Si261": 1.77, "O237–Si261": 1.62}, "broken_bonds_angstrom": {"In9–O121": 2.82, "Ga20–O82": 3.14, "In21–O237": 3.18, "Zn42–O218": 2.97, "Zn48–O90": 2.5}}, {"eV_higher": 1.02, "net_spin_moment_mu_B": 0, "new_bonds_angstrom": {"O113–Si261": 1.67, "O128–Si261": 1.67, "O193–Si261": 1.67, "O237–Si261": 1.61}}]}}], "to_add_to_HSE06's_formation_energies_eV": {"with Hf from amorphous HfO₂ that is in equilibrium with the element O": -10.39}, "charges_tried_and_not_held": {"HSE06": {"−1": "an electron lay in the stack's own empty states, wholly or in part"}, "r²SCAN": {"−1": "an electron lay in the stack's own empty states, wholly or in part"}}, "agreement_of_the_functionals": {"formation_energies_of_one_sign": "2 of 3"}, "run_times": ["r²SCAN relaxation in our DFT code (260 atoms): 135 s on 16 vCPUs (AMD EPYC).", "search of the defect's forms with the learned potential PET-MAD, 2 runs (260 atoms): 484 to 738 s each on 16 vCPUs (AMD EPYC).", "r²SCAN single point with a search for lower states in our DFT code (260 atoms): 209 s on 32 vCPUs (AMD EPYC).", "r²SCAN rough single points on the proposed forms in our DFT code, 9 runs (260 atoms): 62 to 383 s each on 16 vCPUs (AMD EPYC 9755, Intel Xeon 6975P-C).", "r²SCAN relaxation in our DFT code, 24 runs (260 atoms): 15 to 44 s each on one H100.", "relaxations with a learned potential, and not DFT, 5 runs (260 atoms): 9 to 21 s each on one shared H100.", "r²SCAN single point with a search for lower states in our DFT code, 4 runs (260 atoms): 19 to 25 s each on one H100.", "HSE06 relaxation in our DFT code (260 atoms): 35 s on one H200.", "HSE06 single point with a search for lower states in our DFT code (260 atoms): 1,199 s on 32 vCPUs (AMD EPYC).", "HSE06 relaxation in our DFT code, 11 runs (260 to 520 atoms): 26 to 156 s each on one H100.", "HSE06 single point with a search for lower states in our DFT code, 3 runs (260 atoms): 68 to 75 s each on one H100.", "HISS single point with a search for lower states in our DFT code, 3 runs (260 atoms): 86 to 88 s each on one H100.", "HISS single point with a search for lower states in our DFT code (260 atoms): 1,479 s on 32 vCPUs (AMD EPYC).", "TASK single point with a search for lower states in our DFT code, 3 runs (260 atoms): 20 to 25 s each on one H100.", "TASK single point with a search for lower states in our DFT code (260 atoms): 177 s on 32 vCPUs (AMD EPYC)."]}